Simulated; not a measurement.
{"formula": "C3H5LiO2", "space_group": "P2_1/c", "property": "phonon spectrum", "method": {"name": "harmonic phonons by finite displacements in r²SCAN+rVV10", "program": "The DFT code for the forces and phonopy 4.13 for the interpolation, with our own scripts for the force constants and sums", "known_error": "In our tests of r²SCAN on insulators without moments, the highest optical frequency at Γ, without any longitudinal shift, was typically 1.3% from the measured one (91 crystals) and the entropy at 298 K 1.2% (62), with nine in ten within about 6 and 4%, but one soft polar mode was 30% too low."}, "notes": ["The force constants are from frozen waves at 12 distinct wavevectors, on a superlattice that is at least 16 Å across.", "The LO–TO splitting is from Born charges and ε∞ found by perturbation theory with r²SCAN.", "The sums over the modes are given whether or not the crystal survives to each temperature, and leave out anharmonicity and thermal expansion.", "An instability between the calculated wavevectors could be missed, as could a weak one to a uniform strain.", "The Debye temperature is that of a Debye spectrum with the same mean frequency, and can lie far from the usual one, which rests on the sound waves.", "The dispersion's lines are in the reciprocal axes of the conventional cell, and run from Γ up to the wave that doubles the primitive cell. A point with * is interpolated, which is least sure for the lowest branches, and can make a real mode imaginary. At ζ = 0 the longitudinal modes have their shift for that direction. Only the lowest and the highest modes are listed, and … stands for the rest.", "Wavevectors q are in the reciprocal axes of the conventional cell.", "The remaining notes are on the crystal's structure and ground state.", "The gap in r²SCAN+rVV10 is typically 20 to 30% too narrow, by our tests."], "caution": "Some of these results are doubtful; see the notes after them.", "structure": {"cell": {"a": 9.455, "b": 4.931, "c": 8.365, "beta": 93.25}, "sites": [["Li", "4e", 0.0061, 0.1001, 0.3553], ["H", "4e", 0.2147, 0.1639, 0.133], ["H", "4e", 0.3188, 0.7027, 0.2007], ["H", "4e", 0.3194, 0.1903, 0.9696], ["H", "4e", 0.4268, 0.7276, 0.0368], ["H", "4e", 0.4525, 0.5453, 0.6997], ["C", "4e", 0.1512, 0.5932, 0.4413], ["C", "4e", 0.2675, 0.0424, 0.0439], ["C", "4e", 0.3725, 0.6541, 0.6254], ["O", "4e", 0.0868, 0.0472, 0.833], ["O", "4e", 0.1214, 0.6624, 0.9678]], "relaxed_in": "r²SCAN+rVV10", "starting_structure": "a measured one from the Crystallography Open Database"}, "values": {"has_imaginary_modes": null, "highest_frequency_cm-1": 3113, "optical_frequencies_at_gamma_cm-1": [46, 79, 80, 82, 84, 93, 94, 94, 97, 99, 107, 120, 121, 129, 129, 135, 138, 156, 164, 177, 191, 197, 208, 216, 237, 244, 245, 245, 249, 284, 308, 310, 315, 364, 381, 387, 399, 437, 460, 462, 467, 470, 495, 504, 531, 549, 551, 563, 564, 606, 606, 611, 623, 677, 679, 681, 683, 807, 812, 815, 815, 891, 891, 897, 900, 1017, 1018, 1018, 1022, 1092, 1092, 1093, 1095, 1096, 1098, 1098, 1099, 1274, 1278, 1281, 1286, 1319, 1320, 1322, 1328, 1382, 1383, 1389, 1396, 1425, 1427, 1427, 1431, 1447, 1447, 1456, 1460, 1467, 1474, 1477, 1486, 1486, 1489, 1493, 1496, 1561, 1575, 1594, 1596, 3004, 3004, 3005, 3006, 3021, 3022, 3022, 3023, 3066, 3066, 3067, 3067, 3090, 3090, 3091, 3091, 3110, 3111, 3112, 3113], "frequencies_at_zone_boundary_cm-1": {"q = (1/2, 0, 0)": [25, 29, 47, 51, 66, 67, 74, 88, 93, 99, 104, 106, 109, 111, 116, 118, 119, 131, 132, 134, 149, 164, 175, 191, 195, 208, 217, 236, 239, 245, 250, 251, 281, 308, 311, 320, 364, 381, 388, 410, 436, 462, 463, 466, 470, 495, 516, 531, 549, 551, 564, 572, 606, 608, 610, 622, 677, 681, 681, 683, 812, 812, 813, 816, 894, 895, 896, 896, 1018, 1018, 1018, 1022, 1092, 1092, 1092, 1093, 1097, 1098, 1098, 1099, 1275, 1277, 1281, 1286, 1321, 1323, 1323, 1325, 1382, 1383, 1389, 1396, 1427, 1427, 1429, 1431, 1451, 1456, 1458, 1459, 1467, 1474, 1477, 1485, 1486, 1490, 1496, 1496, 1561, 1576, 1595, 1596, 3004, 3004, 3005, 3006, 3021, 3022, 3022, 3024, 3066, 3066, 3067, 3067, 3090, 3090, 3091, 3091, 3110, 3111, 3112, 3113], "q = (1/2, 0, 1/2)": [33, 33, 53, 53, 60, 60, 87, 87, 93, 93, 100, 100, 112, 112, 116, 116, 123, 123, 132, 132, 159, 159, 181, 181, 201, 201, 233, 233, 242, 242, 249, 249, 294, 294, 315, 315, 367, 367, 419, 419, 451, 451, 460, 460, 482, 482, 518, 518, 555, 555, 560, 560, 609, 609, 617, 617, 678, 678, 682, 682, 813, 813, 814, 814, 892, 892, 899, 899, 1017, 1017, 1020, 1020, 1092, 1092, 1093, 1093, 1097, 1097, 1098, 1098, 1277, 1277, 1282, 1282, 1321, 1321, 1324, 1324, 1382, 1382, 1393, 1393, 1426, 1426, 1430, 1430, 1448, 1448, 1460, 1460, 1470, 1470, 1484, 1484, 1488, 1488, 1493, 1493, 1576, 1576, 1595, 1595, 3005, 3005, 3005, 3005, 3021, 3021, 3023, 3023, 3066, 3066, 3067, 3067, 3090, 3090, 3091, 3091, 3111, 3111, 3112, 3112], "q = (0, 0, 1/2)": [36, 36, 56, 56, 62, 62, 79, 79, 98, 98, 102, 102, 106, 106, 123, 123, 124, 124, 133, 133, 155, 155, 179, 179, 203, 203, 233, 233, 242, 242, 249, 249, 294, 294, 317, 317, 367, 367, 414, 414, 450, 450, 461, 461, 483, 483, 519, 519, 556, 556, 560, 560, 608, 608, 622, 622, 679, 679, 681, 681, 811, 811, 816, 816, 894, 894, 896, 896, 1018, 1018, 1020, 1020, 1092, 1092, 1094, 1094, 1097, 1097, 1098, 1098, 1277, 1277, 1282, 1282, 1319, 1319, 1327, 1327, 1382, 1382, 1393, 1393, 1427, 1427, 1430, 1430, 1450, 1450, 1459, 1459, 1470, 1470, 1484, 1484, 1489, 1489, 1492, 1492, 1576, 1576, 1598, 1598, 3005, 3005, 3005, 3005, 3021, 3021, 3023, 3023, 3066, 3066, 3067, 3067, 3091, 3091, 3091, 3091, 3111, 3111, 3112, 3112], "q = (0, 1/2, 1/2)": [57, 57, 71, 71, 83, 83, 89, 89, 100, 100, 108, 108, 120, 120, 124, 124, 132, 132, 143, 143, 152, 152, 174, 174, 218, 218, 234, 234, 242, 242, 248, 248, 283, 283, 307, 307, 365, 365, 382, 382, 444, 444, 453, 453, 513, 513, 529, 529, 545, 545, 558, 558, 606, 606, 611, 611, 677, 677, 681, 681, 811, 811, 815, 815, 897, 897, 898, 898, 1020, 1020, 1021, 1021, 1095, 1095, 1097, 1097, 1099, 1099, 1103, 1103, 1277, 1277, 1278, 1278, 1320, 1320, 1326, 1326, 1387, 1387, 1392, 1392, 1425, 1425, 1427, 1427, 1447, 1447, 1451, 1451, 1476, 1476, 1478, 1478, 1488, 1488, 1495, 1495, 1581, 1581, 1639, 1639, 3004, 3004, 3005, 3005, 3022, 3022, 3022, 3022, 3067, 3067, 3067, 3067, 3090, 3090, 3091, 3091, 3111, 3111, 3113, 3113], "q = (1/2, 1/2, 1/2)": [59, 59, 80, 80, 86, 86, 89, 89, 91, 91, 107, 107, 120, 120, 122, 122, 137, 137, 142, 142, 149, 149, 174, 174, 220, 220, 234, 234, 241, 241, 249, 249, 284, 284, 306, 306, 365, 365, 382, 382, 444, 444, 453, 453, 514, 514, 528, 528, 545, 545, 558, 558, 606, 606, 610, 610, 676, 676, 681, 681, 812, 812, 815, 815, 897, 897, 898, 898, 1019, 1019, 1022, 1022, 1095, 1095, 1096, 1096, 1098, 1098, 1104, 1104, 1277, 1277, 1278, 1278, 1323, 1323, 1324, 1324, 1387, 1387, 1392, 1392, 1425, 1425, 1427, 1427, 1447, 1447, 1451, 1451, 1476, 1476, 1478, 1478, 1488, 1488, 1495, 1495, 1580, 1580, 1639, 1639, 3004, 3004, 3005, 3005, 3022, 3022, 3023, 3023, 3067, 3067, 3067, 3067, 3090, 3090, 3091, 3091, 3111, 3111, 3113, 3113], "q = (1/2, 1/2, 0)": [60, 60, 72, 72, 80, 80, 90, 90, 98, 98, 113, 113, 118, 118, 121, 121, 131, 131, 140, 140, 159, 159, 171, 171, 220, 220, 234, 234, 240, 240, 249, 249, 285, 285, 305, 305, 364, 364, 383, 383, 444, 444, 452, 452, 507, 507, 535, 535, 544, 544, 559, 559, 608, 608, 608, 608, 676, 676, 681, 681, 810, 810, 816, 816, 897, 897, 898, 898, 1019, 1019, 1022, 1022, 1094, 1094, 1096, 1096, 1098, 1098, 1104, 1104, 1277, 1277, 1279, 1279, 1321, 1321, 1325, 1325, 1386, 1386, 1393, 1393, 1423, 1423, 1429, 1429, 1447, 1447, 1452, 1452, 1471, 1471, 1482, 1482, 1489, 1489, 1495, 1495, 1576, 1576, 1643, 1643, 3004, 3004, 3005, 3005, 3022, 3022, 3023, 3023, 3066, 3066, 3067, 3067, 3090, 3090, 3091, 3091, 3111, 3111, 3113, 3113], "q = (0, 1/2, 0)": [68, 68, 70, 70, 80, 80, 94, 94, 99, 99, 111, 111, 116, 116, 125, 125, 130, 130, 136, 136, 156, 156, 172, 172, 218, 218, 234, 234, 242, 242, 248, 248, 284, 284, 307, 307, 364, 364, 382, 382, 444, 444, 452, 452, 507, 507, 536, 536, 544, 544, 559, 559, 607, 607, 609, 609, 677, 677, 680, 680, 810, 810, 816, 816, 897, 897, 898, 898, 1020, 1020, 1021, 1021, 1095, 1095, 1097, 1097, 1098, 1098, 1103, 1103, 1277, 1277, 1279, 1279, 1319, 1319, 1327, 1327, 1386, 1386, 1392, 1392, 1423, 1423, 1429, 1429, 1446, 1446, 1453, 1453, 1471, 1471, 1482, 1482, 1489, 1489, 1495, 1495, 1576, 1576, 1644, 1644, 3004, 3004, 3005, 3005, 3022, 3022, 3022, 3022, 3066, 3066, 3067, 3067, 3090, 3090, 3091, 3091, 3111, 3111, 3112, 3112]}, "dispersion_cm-1": {"(ζ, 0, 0)": {"ζ = 0": [0, 0, 0, 46, 79, 80, 82, 84, 93, 94, 95, 97, 99, 107, 120, 121, 129, "…", 3091, 3110, 3111, 3112, 3113], "ζ = 1/4*": [17, 20, 33, 46, 71, 76, 77, 88, 92, 94, 98, 103, 106, 109, 120, "…", 3091, 3111, 3111, 3112, 3113], "ζ = 1/2": [25, 29, 47, 51, 66, 67, 74, 88, 93, 99, 104, 106, 109, 111, 116, "…", 3091, 3111, 3111, 3112, 3113]}, "(0, ζ, 0)": {"ζ = 0": [0, 0, 0, 46, 79, 80, 82, 87, 93, 94, 94, 98, 99, 107, 120, 121, 129, "…", 3091, 3092, 3111, 3111, 3112, 3113], "ζ = 1/4": [39, 49, 63, 64, 73, 79, 86, 93, 94, 96, 104, 108, 108, 116, 116, "…", 3091, 3092, 3111, 3111, 3112, 3113], "ζ = 1/2": [68, 68, 70, 70, 80, 80, 94, 94, 99, 99, 111, 111, 116, 116, 125, 125, 130, 130, 136, 136, 156, 156, 172, 172, 218, 218, 234, 234, 242, 242, "…", 3067, 3067, 3090, 3090, 3091, 3091, 3111, 3111, 3113, 3113]}, "(0, 0, ζ)": {"ζ = 0": [0, 0, 0, 46, 79, 80, 83, 84, 93, 94, 94, 97, 99, 107, 120, 121, 129, "…", 3091, 3110, 3111, 3112, 3113], "ζ = 1/4*": [20, 30, 32, 45, 73, 77, 81, 83, 94, 97, 97, 98, 103, 106, 121, "…", 3091, 3111, 3111, 3112, 3113], "ζ = 1/2": [36, 36, 56, 56, 62, 62, 79, 79, 98, 98, 102, 102, 106, 106, 123, 123, 124, 124, 133, 133, 155, 155, 179, 179, 203, 203, 233, 233, 242, 242, "…", 3067, 3067, 3091, 3091, 3091, 3091, 3111, 3111, 3112, 3112]}}, "density_of_states": {"bin_width_cm-1": 200, "percent_of_modes": [18, 11, 10, 6, 6, 9, 9, 14, 1, 0, 0, 0, 0, 0, 0, 15]}, "mean_frequency_cm-1": 1099, "mean_frequency_by_element_cm-1": {"Li": 435, "H": 1634, "C": 830, "O": 497}, "debye_temperature_of_the_mean_frequency_K": 2108, "widest_gap_cm-1": 1357, "branch_groups": [{"branches": 32, "range_cm-1": [0, 251], "kinetic_energy_percent": {"C": 36, "O": 35, "H": 25}}, {"branches": 4, "range_cm-1": [279, 320], "kinetic_energy_percent": {"O": 40, "C": 31, "H": 16, "Li": 13}}, {"branches": 16, "range_cm-1": [361, 573], "kinetic_energy_percent": {"Li": 61, "O": 17, "C": 13}}, {"branches": 4, "range_cm-1": [605, 623], "kinetic_energy_percent": {"O": 36, "C": 30, "H": 24, "Li": 10}}, {"branches": 4, "range_cm-1": [676, 684], "kinetic_energy_percent": {"O": 40, "C": 37, "H": 21}}, {"branches": 4, "range_cm-1": [807, 816], "kinetic_energy_percent": {"H": 64, "C": 32}}, {"branches": 4, "range_cm-1": [891, 900], "kinetic_energy_percent": {"O": 43, "C": 35, "H": 21}}, {"branches": 4, "range_cm-1": [1017, 1023], "kinetic_energy_percent": {"H": 47, "C": 39, "O": 14}}, {"branches": 8, "range_cm-1": [1092, 1104], "kinetic_energy_percent": {"C": 52, "H": 46}}, {"branches": 4, "range_cm-1": [1274, 1286], "kinetic_energy_percent": {"H": 84, "C": 16}}, {"branches": 4, "range_cm-1": [1319, 1328], "kinetic_energy_percent": {"H": 59, "C": 32}}, {"branches": 4, "range_cm-1": [1382, 1396], "kinetic_energy_percent": {"H": 76, "C": 23}}, {"branches": 4, "range_cm-1": [1423, 1438], "kinetic_energy_percent": {"H": 79, "C": 16}}, {"branches": 12, "range_cm-1": [1445, 1499], "kinetic_energy_percent": {"H": 71, "C": 20}}, {"branches": 4, "range_cm-1": [1561, 1647], "kinetic_energy_percent": {"C": 69, "O": 26}}, {"branches": 4, "range_cm-1": [3004, 3006], "kinetic_energy_percent": {"H": 94}}, {"branches": 4, "range_cm-1": [3021, 3024], "kinetic_energy_percent": {"H": 97}}, {"branches": 4, "range_cm-1": [3066, 3067], "kinetic_energy_percent": {"H": 92}}, {"branches": 4, "range_cm-1": [3090, 3092], "kinetic_energy_percent": {"H": 91}}, {"branches": 4, "range_cm-1": [3110, 3113], "kinetic_energy_percent": {"H": 91}}], "zero_point_energy_meV_per_atom": 204.4, "vibrational_free_energy_meV_per_atom": {"50 K": 204, "100 K": 203, "200 K": 197, "298 K": 187, "600 K": 136, "1000 K": 32}, "vibrational_entropy_J_per_K_mol_atoms": {"50 K": 1.3, "100 K": 3.7, "200 K": 7.9, "298 K": 11.5, "600 K": 20.5, "1000 K": 29.5}, "isochoric_heat_capacity_J_per_K_mol_atoms": {"50 K": 2.3, "100 K": 4.7, "200 K": 7.8, "298 K": 10.2, "600 K": 15.7, "1000 K": 19.5}, "isochoric_specific_heat_at_298_K_J_per_g_K": 1.4, "mean_on_site_force_constant_N_per_m": {"Li": 85, "H": 223, "C": 836, "O": 421}, "rms_displacement_along_one_axis_at_298_K_Å": null, "rms_displacement_along_one_axis_at_0_K_Å": null, "rms_displacement_by_axis_at_298_K_Å": null}, "ground_state": {"method": "r²SCAN+rVV10", "program": "dft", "energy_above_hull_meV_per_atom": 58, "magnetic_order": "none"}, "notes_on_the_results": {"notes": ["The mode of 25 cm⁻¹ at q = (1/2, 0, 0) is within the calculation's noise of zero, and so might be imaginary.", "The optical frequencies at Γ are without the shift of the longitudinal modes, which takes none above the highest.", "The zone's boundary is listed only where a wave doubles the cell. The softest mode there has 45% of its kinetic energy on O and 40% on C, and moves the atoms mostly along c.", "A mode at Γ or on the zone's boundary is too soft, beside the calculation's noise, to be sure of its frequency or that it's real, so the displacements are unsettled and may be far off, and the sums at 50 to 200 K are less sure than the rest.", "The remaining notes are on the crystal's structure and ground state.", "Its volume ends 5% smaller than in the measured structure from which it began. The calculation leaves out thermal and zero-point expansion."]}, "run_times": {"this_property": ["r²SCAN+rVV10 single point, 432 runs: from 5 s (44 atoms, 32 k-points) to 76 s (176 atoms, 8 k-points) on 16 vCPUs, summing to 2.7 h.", "r²SCAN DFPT permittivity and Born charges with their ground state (44 atoms, 24 k-points, further k-points of its own for the field's response): 10 s on 16 vCPUs (AMD EPYC).", "phonopy, phonon spectrum and thermal properties from given force constants (44 atoms): 16 s on 4 vCPUs (AMD EPYC).", "phonopy, phonon density of states from given force constants (44 atoms): 6 s on 4 vCPUs (AMD EPYC).", "phonopy, phonon dispersion from given force constants (44 atoms): 4 s on 4 vCPUs (AMD EPYC).", "Together these used 43 vCPU-hours."]}}